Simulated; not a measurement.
{"formula": "InTa(PO4)2", "space_group": "C2/m", "property": "Seebeck coefficient against doping and temperature", "of": {"carriers": "electrons"}, "method": {"name": "Boltzmann equation at a constant relaxation time, on r²SCAN's bands with spin–orbit coupling", "program": "The DFT code and BoltzTraP2 26.3.1", "known_error": "In our only tests with gaps over 1 eV in r²SCAN, on three oxides and TiCoSb, whose gaps reach 2.2 eV, it fell short of all 14 measured coefficients, typically by a third. Our checks add no k-points between the lines that a note describes, so a value can occasionally be off by several times what they show, above all where many bands cross near an edge, as in a supercell."}, "notes": ["Each mass is that of one parabolic band with as many electrons and the same conductivity or Seebeck coefficient.", "While one sign of carrier conducts, the coefficient depends on how the relaxation time changes with energy, and not on its length. The second set of values has scattering in proportion to the density of states, which in doped crystals missed measurements by more, nearly always falling short, and sometimes had the wrong sign.", "The highest power factor is sought among the dopings of 10¹⁷ to 10²¹ per cm³ that give the coefficient the carriers' own sign, and leave the Fermi level within 0.5 eV of the gap.", "Doping only moves the Fermi level in the static crystal's bands, which is crude at 10²¹ per cm³. Phonon drag and polarons are left out, and whether the crystal can be so doped or so heated isn't calculated.", "The remaining notes are on the crystal's structure and ground state.", "The gap in r²SCAN is typically 20 to 30% too narrow, by our tests."], "caution": "Some of these results are doubtful; see the notes after them.", "values": {"net_doping_per_cm3": [1e+18, 1e+19, 1e+20, 1e+21], "seebeck_coefficient_microvolt_per_K": {"300 K": [-608, -412, -227, -87], "600 K": [-708, -510, -314, -129], "900 K": [-749, -550, -352, -158]}, "seebeck_coefficient_with_scattering_by_density_of_states_microvolt_per_K": {"300 K": [-527, -331, -149, -55], "600 K": [-641, -443, -251, -95], "900 K": [-699, -501, -304, -122]}, "seebeck_coefficient_by_axis_microvolt_per_K": {"best conducting": {"300 K": [-623, -426, -241, -97], "600 K": [-720, -522, -326, -136], "900 K": [-755, -557, -359, -161]}, "second": {"300 K": [-580, -383, -193, -33], "600 K": [-664, -466, -270, -97], "900 K": [-725, -527, -331, -154]}, "third": {"300 K": [-564, -368, -186, -49], "600 K": [-659, -461, -265, -78], "900 K": [-700, -502, -304, -108]}}, "conductivity_over_relaxation_time_1e18_per_ohm_m_s": {"300 K": [0.016, 0.16, 1.5, 13], "600 K": [0.013, 0.13, 1.3, 11], "900 K": [0.01, 0.1, 1.0, 9.0]}, "conductivity_over_relaxation_time_by_axis_1e18_per_ohm_m_s": {"best conducting": {"300 K": [0.033, 0.33, 3.2, 31], "600 K": [0.03, 0.3, 3.0, 27], "900 K": [0.025, 0.25, 2.5, 23]}, "second": {"300 K": [0.011, 0.11, 1.0, 5.0], "600 K": [0.0066, 0.066, 0.62, 4.0], "900 K": [0.0046, 0.045, 0.44, 3.4]}, "third": {"300 K": [0.0034, 0.033, 0.29, 1.6], "600 K": [0.0019, 0.019, 0.18, 1.1], "900 K": [0.0012, 0.012, 0.12, 0.83]}}, "fermi_level_above_the_conduction_band_bottom_eV": {"300 K": [-0.11, -0.05, 0.01, 0.12], "600 K": [-0.3, -0.18, -0.05, 0.1], "900 K": [-0.5, -0.32, -0.14, 0.06]}, "conductivity_mass_in_electron_masses": {"300 K": [1.8, 1.8, 1.9, 2.2], "600 K": [2.2, 2.2, 2.2, 2.6], "900 K": [2.7, 2.7, 2.8, 3.1]}, "seebeck_mass_in_electron_masses": {"300 K": [2.4, 2.5, 2.6, 3.0], "600 K": [2.6, 2.6, 2.6, 2.5], "900 K": [2.4, 2.4, 2.4, 2.2]}, "highest_power_factor_over_relaxation_time_1e10_W_per_m_K2_s": {"300 K": 11, "600 K": 20, "900 K": 23}, "doping_at_that_power_factor_per_cm3": {"300 K": 5e+20, "600 K": 6e+20, "900 K": 7e+20}, "seebeck_coefficient_at_that_power_factor_microvolt_per_K": {"300 K": -121, "600 K": -171, "900 K": -187}, "gap_of_these_bands_eV": 2.8}, "structure": {"cell": {"a": 8.621, "b": 5.242, "c": 8.384, "beta": 91.5}, "sites": [["In", "2a", 0, 0, 0], ["Ta", "2c", 0, 0, 0.5], ["P", "4i", 0.3518, 0, 0.7034], ["O", "4i", 0.2127, 0, 0.581], ["O", "4i", 0.3064, 0, 0.8722], ["O", "8j", 0.0491, 0.2633, 0.3411]], "relaxed_in": "r²SCAN", "starting_structure": "a calculated one from the Alexandria database"}, "ground_state": {"method": "r²SCAN", "program": "dft", "energy_above_hull_meV_per_atom": 76, "magnetic_order": "none"}, "notes_on_the_results": {"notes": ["The bands have a gap of 2.80 eV, against a gap of 2.87 eV without spin–orbit coupling.", "Within 0.3 eV of their bottom, the conduction bands have minima at the zone-boundary point k = (0, 0, 0.5) (one valley), at the zone-boundary point k = (1, 0, −0.5) (one valley, 0.08 eV higher) and at the zone-boundary point k = (0, 0, 0.5) (one valley, 0.29 eV higher). Here k is in the reciprocal axes of the conventional cell. Valleys with a barrier of under 15 meV between them count as one. Where two bands cross, the interpolation can make the crossing look like a valley.", "The sums count the calculated bands' states within 1.2 eV of the band edges, with BoltzTraP2's limit on the Fermi function's argument (fd._FD_XMAX) set to 60. For the second set, our script finds the mean squared velocity at each energy in bins of 0.005 meV, on up to eight randomly shifted k-meshes.", "BoltzTraP2 interpolated the bands from 462 k-points that symmetry leaves distinct, and misses further points near the edges by about 1 meV. The crystal's lattice planes lie up to 8.4 Å apart, so each k-point near a band edge was put on a line of 12 across the zone, at right angles to those planes. As a check, the sums were repeated with lines of half as many, and with a Fourier series that is smoother from one line to the next, each time with other random shifts. That changes the given tables of Seebeck coefficients and conductivities by 1% or less, with a coefficient's size taken as at least 86 μV/K and at most 500.", "The values without an axis are for grains of all orientations side by side. In so low a symmetry the axes are the conductivity's principal ones, which are found anew at each doping and temperature. It can conduct under 5% as well along the third as it does at best, so the coefficient there is of little use."]}, "run_times": {"this_property": ["r²SCAN+SOC single point with band energies, 2 runs (12 atoms, 48 k-points): 28 s (bands at 70 k-points) and 61 s (bands at 133 k-points) on 16 vCPUs (Intel Xeon).", "r²SCAN+SOC single point with band energies, 2 runs (12 atoms, 48 k-points): 2.2 min (bands at 151 k-points) and 5.8 min (bands at 150 k-points) on 4 vCPUs (Intel Xeon).", "BoltzTraP2, band interpolation and Boltzmann transport, 3 runs (12 atoms, 5 bands): from 8 s to 14 s (both of those: 462 irreducible k-points) on 4 vCPUs (AMD EPYC), summing to 35 s.", "BoltzTraP2, band interpolation and search for valleys (12 atoms, 5 bands, 167 irreducible k-points): 2 s on 4 vCPUs (AMD EPYC).", "Together these used 58 vCPU-minutes."]}}